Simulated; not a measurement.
{"film": "amorphous InGaZnO₄ of low density (4.75 g/cm³)", "defect": "one N in place of an O", "series": "N atoms in place of O in amorphous InGaZnO₄ of low density (4.75 g/cm³), from site to site", "method": "Plane-wave PAW DFT in our DFT code, at the one k-point (¼, ¼, ¼) and at the film's own fixed lattice. r²SCAN found the structures, with the middle of a smooth cutoff at 330 eV in the searches and then at 540 eV. HSE06, DD-PBE0 and HISS are single points at those structures, at 510 eV. DD-PBE0 has 1/ε∞ = 0.337 of exact exchange, by the film's calculated ε∞, and HISS is a double range-separated hybrid. An even number of electrons was relaxed without spin, and then tested for a lower magnetic state in r²SCAN, but not in the hybrids. \"HSE06, relaxed\" is no single point, but has each structure converged again in HSE06. At each charge DFT relaxed starting structures about the site. Where a first round of those gave a form of the wanted sort, with an even number of electrons, a learned potential proposed more. The lowest form of that sort was taken, which needn't be the lowest in the cell. Where hops were searched, it then settled, step by step, into any lower minimum that it reaches with its charge kept, either over less than 0.2 eV or, if that minimum is no hop away, by a way no higher than its lowest hop. The film wasn't annealed about it. At −1 it's the ion N³⁻ at the chosen O's site, or within 2.5 Å of it. At 0 that N has one hole, and at +1 it's bonded to a neighbouring O, wherever the two then lie. A lone N with two holes, or one that is bonded to several O, wasn't searched. A single hole counts as trapped if two atoms have at least 0.45 of its spin in r²SCAN, by Hirshfeld's moments. r²SCAN tends to spread a hole, and to distort the film too little about it. It may find none where a hybrid would, and the hybrids' single points may bind one too weakly. That, or a missed form, would make the correlation energy U too low. A formation energy has the Fermi level at the same method's conduction edge, counts N from ½N₂ and O from ½O₂ at rest, and has Kumagai and Oba's correction for a charge's images. A level (q/q′) is the Fermi level at which those charges' lowest forms tie. Unless they say otherwise, levels are counted from the same method's conduction edge in the perfect cell, with its atoms at rest, so a positive one is in the band. The valence edge is that cell's highest filled level, and a level under it means that the holes would rather be in the band. Two charges' forms may lie at different places, and what is calculated from both then includes the energy of that move. The edges are from a 2×2×2 mesh through Γ. Electrons that spread over more than a quarter of the atoms are the band's, and give no value. Atoms' charges and spins, lengths and harmonic wavenumbers are r²SCAN's, the last with all but the defect's own atoms held. A free energy adds the ideal gases, those atoms' modes and an O₂'s spin states, less the chosen O's three modes for each O of the film that those atoms include or replace, and no other change in the film's vibrations or edges. To see whether the glass itself had relaxed, each of r²SCAN's forms was undone and relaxed, which can miss a gain. A form one hop away wasn't, and may include one. It's the end of a hop that was recorded, and others may end lower. In, Ga and Zn count as bonded to O, F or N within 2.65, 2.35 and 2.5 Å, and to Cl within 0.35 more. Two anions are bonded within 2.1 Å, or 2.3 with Cl. A metal's count of O leaves out an added O₂. Its bond to O is broken or made if it passes that length by 0.15 Å on both sides. Coordinates are in Å from the middle of the defect's anions, or from the O that has most of a lone hole, as are a form's distances to the chosen site and to other forms. The film's change leaves out any atom that is added or taken out, with its bonds.", "film's_making": "The film is modelled by 8 cubic, periodic and stoichiometric cells of 168 atoms, with no surface and no hydrogen of their own. A learned potential cooled each from a melt, at 10 K/ps from 1,900 to 700 K, in a swollen box that it then released, which left it less dense, with wider voids. r²SCAN relaxed the cells to zero pressure, though a cube keeps a shear stress of about 1 GPa, and aged them: it put a vacancy (neutral, and +2) or a proton at each O, or a hydride beside each metal atom, relaxed, undid that and relaxed again, and kept any form that was over 0.04 eV lower with no O–O or metal–metal bond. A wider search can still find lower ones. A sputtered or ALD film isn't made so, and its structure may differ.", "known_errors": "At 30 sites of ten such defects in three compositions, r²SCAN's search was repeated with up to twice the starts and other random shakes. Of their 55 forms, 51 kept their energy within 0.05 eV. The other four differed by 0.3 to 0.5 eV (20 to 35% of r²SCAN's mean gap), two each way, so a search can miss a lower form. In cells four times as large, relaxed again in r²SCAN at the lower cutoff and with no new search, 55 formation energies moved by 0.13 eV, and 39 levels by 0.12 (root mean squares; both about 9% of that gap). Those of charged added O, of two holes and of two trapped electrons moved by up to 0.5. At the same structures, 16 r²SCAN levels differed in VASP by 0.04 eV, and 47 formation energies by 0.08 (root mean squares; 3 and 6% of that gap). From each method's conduction edge, 27 two-electron levels of added O, and of N, F or Cl in an O's place, lay on average 0.60 eV higher in r²SCAN than in the RPA with G₀W₀'s edge, and 0.42 higher in HSE06 (20 and 14% of G₀W₀'s gap). DD-PBE0's and HISS's differed from the RPA's by 2 and 4% of it (root mean squares).", "lab_check": "No energy or level of this defect in an amorphous film was compared with a measurement, so those and their trends with composition are unchecked. In crystals, the enthalpies of making Zn₃N₂, GaN and InN from their metals' oxides and N₂, with O₂ given off, were compared with measured ones, at 298 K and with r²SCAN's harmonic modes. HSE06's were 8% too low (0.39 eV for each N; a root mean square), which misses our bar of 0.2 eV, DD-PBE0's 8%, r²SCAN's 6% and HISS's 3%. HSE06's changes between metals were off by 22% of the measured changes, within our bar of 50%. In crystalline ZnO, the (0/−1) level's depth under the conduction edge was compared with a measured optical threshold. HSE06's was 45% too shallow (0.95 eV), which misses our bar of 0.3 eV, r²SCAN's 72%, DD-PBE0's 30% and HISS's 27%, though a threshold can overstate a level's depth. There HSE06 puts most of the neutral form's hole on N, as is observed. The level's change between oxides is unchecked. HSE06's gap of amorphous InGaZnO₄ is 21% under measured ones, and DD-PBE0's and HISS's are 8 to 9% over.", "cell": {"atoms": "In24 Ga24 Zn24 O96", "side_Å": 13.84, "film's_density_g/cm³": 4.75}, "site": "cell 6, site 102 (In2GaZn), an O that was chosen at random, apart from its cell's others", "that_O_in_the_perfect_film": {"its_metals_(and_how_many_O_each_has)": "Ga at 1.88 Å (4 O), Zn at 2.01 Å (5 O), In at 2.26 Å (6 O), In at 2.45 Å (5 O)", "Bader_charge_e": -1.31, "electron's_potential_energy_over_the_mean_at_O_eV": -0.12, "atoms_within_3.5_Å_of_it_xyz": "O 0.00 0.00 0.00; Ga 1.53 0.79 -0.76; Zn -0.83 1.23 1.36; In -1.63 -1.22 -0.99; In 0.04 -1.60 1.85; O -1.65 2.29 -0.21; O 0.63 0.34 2.78; O -1.43 -2.51 0.65; O 2.28 -0.43 -1.93; O 2.08 -1.75 1.46; O 3.00 0.83 0.40; O -0.41 -1.73 -2.64; O 1.60 2.47 -1.52; Ga -1.76 2.00 -1.99; O -2.42 0.27 -2.30"}, "cell's_gap_eV": {"r²SCAN": 1.45, "HSE06": 2.57, "DD-PBE0": 4.1, "HISS": 3.4, "HSE06, relaxed": 2.64}, "calculated_static_permittivity_in_the_correction": 8.0, "charges": [{"charge": "+1", "starting_structures": "33", "it_is": "N bonded to an O", "bonds": ["O–N at 1.506 Å"], "its_anions": [{"atom": "O", "its_metals_(and_how_many_O_each_has)": "Ga at 1.87 Å (5 O), In at 2.20 Å (5 O)", "Bader_charge_e": -0.93}, {"atom": "N", "its_metals_(and_how_many_O_each_has)": "Ga at 1.96 Å (3 O), Zn at 1.98 Å (3 O), In at 2.31 Å (5 O)", "Bader_charge_e": -0.87}], "from_the_chosen_site_Å": 1.57, "film's_change": {"furthest_move": "O by 0.74 Å", "move_over_0.5_Å": "1 O and 1 Zn"}, "atoms_within_3.5_Å_xyz": "O -0.38 0.62 -0.19; N 0.38 -0.62 0.19; Zn 0.05 -0.36 2.12; Ga 2.21 -0.42 -0.48; Ga -0.92 0.81 -1.97; In -1.00 -2.29 -0.64; In -0.26 2.64 0.69; O -1.73 -0.93 -2.13; O -0.16 1.60 2.55; O 2.45 1.18 -1.36; O -0.29 2.90 -1.47; O 0.28 0.53 -3.33", "its_own_atoms'_wavenumbers_cm⁻¹": [823, 600, 572, 480, 353, 214], "formation_energy_eV": {"r²SCAN": 4.75, "HSE06": 4.84, "DD-PBE0": 5.5, "HISS": 5.31, "HSE06, relaxed": 4.86}, "of_which_the_images'_correction_in_r²SCAN_eV": 0.19, "to_add_for_a_free_energy_eV": {"against": "1 bar of N₂ and 0.2 bar of O₂", "100 °C": -0.04}}, {"charge": "0", "starting_structures": "7, of which 1 shared their charge with a band, or had no bond to hold it and 5 spread the hole over many atoms", "its_anions": [{"atom": "N", "its_metals_(and_how_many_O_each_has)": "Ga at 1.91 Å (3 O), Zn at 1.97 Å (4 O), In at 2.26 Å (5 O), In at 2.64 Å (4 O)", "Bader_charge_e": -1.2, "spin": 0.7}], "atoms_with_at_least_0.1_of_the_hole's_spin": [{"atom": "N", "its_metals_(and_how_many_O_each_has)": "Ga at 1.91 Å (3 O), Zn at 1.97 Å (4 O), In at 2.26 Å (5 O), In at 2.64 Å (4 O)", "Bader_charge_e": -1.2, "spin": 0.7, "is_the_defect's_own_atom": true}, {"atom": "O", "its_metals_(and_how_many_O_each_has)": "Ga at 1.81 Å (4 O), In at 2.11 Å (5 O), Zn at 2.15 Å (4 O)", "Bader_charge_e": -1.25, "spin": 0.12, "from_the_first_Å": 2.62, "is_the_defect's_own_atom": false}], "from_the_chosen_site_Å": 0.15, "film's_change": {"furthest_move": "O by 0.18 Å"}, "atoms_within_3.5_Å_xyz": "N 0.00 0.00 0.00; Ga 1.61 0.72 -0.75; Zn -0.72 1.06 1.50; In -1.57 -1.32 -0.95; O -1.55 2.10 -0.20; In 0.03 -1.77 1.96; O 0.68 0.15 2.90; O 2.01 -1.80 1.37; O 2.37 -0.56 -1.87; O -1.39 -2.65 0.70; Ga -1.71 1.86 -1.98; O 3.09 0.74 0.43; O -0.38 -1.89 -2.62; O -2.40 0.14 -2.30; O 1.76 2.37 -1.55", "formation_energy_eV": {"r²SCAN": 4.32, "HSE06": 4.42, "DD-PBE0": 4.44, "HISS": 4.53, "HSE06, relaxed": 4.41}}, {"charge": "−1", "starting_structures": "25", "it_is": "a nitride ion", "its_anions": [{"atom": "N", "its_metals_(and_how_many_O_each_has)": "Ga at 1.90 Å (3 O), Zn at 1.96 Å (3 O), Ga at 1.96 Å (3 O), In at 2.28 Å (5 O)", "Bader_charge_e": -1.6}], "from_the_chosen_site_Å": 0.9, "film's_change": {"furthest_move": "O by 1.13 Å", "move_over_0.5_Å": "4 O and 1 Ga", "bonds_broken": "1 In–O, 1 Ga–O and 1 Zn–O", "bonds_made": "3 In–O"}, "atoms_within_3.5_Å_xyz": "N 0.00 0.00 0.00; Ga 1.84 0.18 -0.43; Zn -0.36 0.38 1.89; Ga -1.01 1.09 -1.29; In -1.33 -1.77 -0.55; O -2.20 -0.24 -1.97; O -2.02 2.26 -0.31; O 2.57 -1.19 -1.48; O 2.37 1.78 -1.22; O -0.13 1.28 -2.95; O -0.15 -2.39 -2.19; O 3.26 0.02 0.82; O 0.88 -0.54 3.21; O -0.50 2.27 2.52; O -1.12 -3.13 1.08", "its_own_atoms'_wavenumbers_cm⁻¹": [636, 580, 434], "formation_energy_eV": {"r²SCAN": 3.46, "HSE06": 3.29, "DD-PBE0": 2.83, "HISS": 3.33, "HSE06, relaxed": 3.26}, "of_which_the_images'_correction_in_r²SCAN_eV": 0.09, "to_add_for_a_free_energy_eV": {"against": "1 bar of N₂ and 0.2 bar of O₂", "100 °C": -0.04}}], "between_the_charges'_forms_in_r²SCAN_Å": {"+1 and 0": 1.4, "+1 and −1": 0.8, "0 and −1": 0.8}, "levels_from_the_conduction_edge_eV": {"(+1/−1)": {"r²SCAN": -0.64, "HSE06": -0.78, "DD-PBE0": -1.33, "HISS": -0.99, "HSE06, relaxed": -0.8}, "(+1/0)": {"r²SCAN": -0.43, "HSE06": -0.42, "DD-PBE0": -1.06, "HISS": -0.79, "HSE06, relaxed": -0.44}, "(0/−1)": {"r²SCAN": -0.85, "HSE06": -1.13, "DD-PBE0": -1.61, "HISS": -1.2, "HSE06, relaxed": -1.15}}, "those_levels_over_the_valence_edge_eV": {"(+1/−1)": {"r²SCAN": 0.8, "HSE06": 1.79, "DD-PBE0": 2.76, "HISS": 2.41, "HSE06, relaxed": 1.84}, "(+1/0)": {"r²SCAN": 1.01, "HSE06": 2.15, "DD-PBE0": 3.04, "HISS": 2.62, "HSE06, relaxed": 2.19}, "(0/−1)": {"r²SCAN": 0.59, "HSE06": 1.44, "DD-PBE0": 2.49, "HISS": 2.2, "HSE06, relaxed": 1.48}}, "correlation_energy_U,_the_second_electron's_level_less_the_first's_eV": {"r²SCAN": -0.42, "HSE06": -0.71, "DD-PBE0": -0.56, "HISS": -0.41, "HSE06, relaxed": -0.71}, "stablest_of_these_charges_at_the_conduction_edge,_before_any_hop": {"r²SCAN": "−1", "HSE06": "−1", "DD-PBE0": "−1", "HISS": "−1", "HSE06, relaxed": "−1"}, "those_methods_agree_on_it": true, "formation_energy_of_this_site's_bare_vacancy,_before_any_settling_elsewhere,_by_charge_eV": {"+2": {"r²SCAN": 3.85, "HSE06": 4.06, "DD-PBE0": 5.5, "HISS": 5.17, "HSE06, relaxed": 4.1}, "0": {"r²SCAN": 4.09, "HSE06": 3.93, "DD-PBE0": 4.1, "HISS": 4.39, "HSE06, relaxed": 3.93}}, "energy_of_filling_it_from_½N₂,_with_electrons_at_the_conduction_edge_eV": {"from charge 0 to −1": {"r²SCAN": -0.63, "HSE06": -0.64, "DD-PBE0": -1.27, "HISS": -1.06, "HSE06, relaxed": -0.67}, "from charge +2 to −1": {"r²SCAN": -0.39, "HSE06": -0.78, "DD-PBE0": -2.67, "HISS": -1.84, "HSE06, relaxed": -0.85}}, "note_on_the_runs": "A run of rough relaxations has up to four, with the time of all and the steps of the longest.", "run_times": ["rough r²SCAN relaxations of a search, in our DFT code, 32 runs (168 atoms): 71 to 2,161 s each on 4 vCPUs (AMD EPYC, Intel Xeon).", "relaxations with a learned potential, and not DFT, 2 runs (168 atoms): 6 to 7 s each on one shared H100.", "r²SCAN relaxation and single point, in our DFT code, 4 runs (168 atoms): 246 to 783 s each on 8 vCPUs (AMD EPYC, AMD EPYC 9755, Intel Xeon).", "single points in HSE06, DD-PBE0, HISS, with the search for lower states, in our DFT code, 3 runs (168 atoms): 42 to 108 s each on one H100.", "HSE06 relaxation and single point, in our DFT code, 4 runs (168 atoms): 25 to 48 s each on one H100.", "r²SCAN force constants by finite differences, in our DFT code, 3 runs (168 atoms): 212 to 1,074 s each on 8 vCPUs (AMD EPYC, AMD EPYC 9755).", "the molecule N₂ in each method, with its modes, in our DFT code (2 atoms): 230 s on 8 vCPUs (AMD EPYC).", "the molecule O₂ in each method, in our DFT code (2 atoms): 75 s on one H200.", "rough r²SCAN relaxations of a search, in our DFT code (168 atoms): 63 s on 8 vCPUs (AMD EPYC).", "single points in HSE06, DD-PBE0, HISS, with the search for lower states, in our DFT code (168 atoms): 61 s on one H200.", "single points in r²SCAN, HSE06, DD-PBE0, HISS, with the search for lower states, in our DFT code (168 atoms): 139 s on one H200.", "single points in HSE06, with the search for lower states, in our DFT code (168 atoms): 41 s on one H200."]}